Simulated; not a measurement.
{"formula": "C16H17F3N2O2", "space_group": "P-1", "property": "electric field gradients and quadrupole couplings", "method": {"name": "r²SCAN+rVV10", "program": "dft", "known_error": "In our tests on 74 crystals, 83 quadrupole couplings of various elements lay typically 10% from the measured ones, and within 25% four times in five, though small ones can be far off."}, "notes": ["The gradients are for atoms at rest. Vzz is the tensor's principal value of largest size. A coupling is the size of eQVzz/h, for the isotope's tabulated quadrupole moment Q (Stone, IAEA, INDC(NDS)-0833, 2021). A site's number counts its element's sites in the structure's order.", "Our tests had no ²H, and no ¹⁴N in a molecule. Where water or a CH₃, NH₃ or NH₄ group turns, a measured coupling is an average, and can be far smaller.", "The remaining notes are on the crystal's structure and ground state.", "In a crystal of molecules, the gap in r²SCAN+rVV10 was typically 35 to 45% narrower than by G₀W₀ in our tests."], "caution": "Some of these results are doubtful; see the notes after them.", "structure": {"cell": {"a": 8.929, "b": 9.39, "c": 10.172, "alpha": 74.4, "beta": 87.4, "gamma": 61.73}, "sites": [["C", "2i", 0.0532, 0.155, 0.2285], ["C", "2i", 0.0867, 0.1715, 0.0914], ["C", "2i", 0.1159, 0.8184, 0.7266], ["C", "2i", 0.1843, 0.1041, 0.3283], ["C", "2i", 0.1571, 0.9544, 0.731], ["C", "2i", 0.1945, 0.5537, 0.6654], ["C", "2i", 0.2191, 0.5261, 0.2449], ["C", "2i", 0.2203, 0.6979, 0.6698], ["C", "2i", 0.2489, 0.1406, 0.0549], ["C", "2i", 0.2417, 0.4931, 0.5432], ["C", "2i", 0.2374, 0.3355, 0.5446], ["C", "2i", 0.3013, 0.4936, 0.1146], ["C", "2i", 0.347, 0.07, 0.2917], ["C", "2i", 0.3505, 0.7039, 0.2386], ["C", "2i", 0.3797, 0.0882, 0.1549], ["C", "2i", 0.428, 0.6603, 0.1104], ["H", "2i", 0.0151, 0.7903, 0.9854], ["H", "2i", 0.0879, 0.6311, 0.2206], ["H", "2i", 0.1579, 0.0898, 0.4347], ["H", "2i", 0.1206, 0.3583, 0.4921], ["H", "2i", 0.2126, 0.4146, 0.3038], ["H", "2i", 0.2206, 0.4741, 0.0517], ["H", "2i", 0.2299, 0.8226, 0.21], ["H", "2i", 0.244, 0.2663, 0.6511], ["H", "2i", 0.2717, 0.1603, 0.9475], ["H", "2i", 0.3325, 0.6998, 0.6264], ["H", "2i", 0.3457, 0.2573, 0.4964], ["H", "2i", 0.427, 0.3802, 0.1409], ["H", "2i", 0.4485, 0.0288, 0.37], ["H", "2i", 0.4358, 0.7191, 0.3001], ["H", "2i", 0.4408, 0.7662, 0.0449], ["H", "2i", 0.4455, 0.4517, 0.8651], ["H", "2i", 0.5067, 0.0626, 0.1268], ["O", "2i", 0.1351, 0.4892, 0.7598], ["O", "2i", 0.3203, 0.6321, 0.0341], ["N", "2i", 0.2865, 0.5866, 0.4486], ["N", "2i", 0.3175, 0.5702, 0.3237], ["F", "2i", 0.0394, 0.1061, 0.6498], ["F", "2i", 0.1571, 0.9745, 0.8572], ["F", "2i", 0.3104, 0.9289, 0.6871]], "relaxed_in": "r²SCAN+rVV10", "starting_structure": "a measured one from the Crystallography Open Database"}, "values": {"sites": {"C1": {"Vzz_1e21_V_per_m2": 2.21, "asymmetry": 0.77}, "C2": {"Vzz_1e21_V_per_m2": 3.07, "asymmetry": 0.14}, "C3": {"Vzz_1e21_V_per_m2": -1.98, "asymmetry": 0.64}, "C4": {"Vzz_1e21_V_per_m2": 2.82, "asymmetry": 0.16}, "C5": {"Vzz_1e21_V_per_m2": -4.24, "asymmetry": 0.08}, "C6": {"Vzz_1e21_V_per_m2": 4.16, "asymmetry": 0.18}, "C7": {"Vzz_1e21_V_per_m2": 3.21, "asymmetry": 0.21}, "C8": {"Vzz_1e21_V_per_m2": 3.16, "asymmetry": 0.29}, "C9": {"Vzz_1e21_V_per_m2": 3.06, "asymmetry": 0.1}, "C10": {"Vzz_1e21_V_per_m2": 1.24, "asymmetry": 1.0}, "C11": {"Vzz_1e21_V_per_m2": 0.78, "asymmetry": 0.94}, "C12": {"Vzz_1e21_V_per_m2": 3.6, "asymmetry": 0.35}, "C13": {"Vzz_1e21_V_per_m2": 2.86, "asymmetry": 0.2}, "C14": {"Vzz_1e21_V_per_m2": 2.97, "asymmetry": 0.15}, "C15": {"Vzz_1e21_V_per_m2": 2.93, "asymmetry": 0.17}, "C16": {"Vzz_1e21_V_per_m2": 3.66, "asymmetry": 0.27}, "H1": {"Vzz_1e21_V_per_m2": 2.84, "asymmetry": 0.05, "isotope": "2H", "quadrupole_coupling_size_MHz": 0.196, "highest_NQR_line_MHz": 0.15}, "H2": {"Vzz_1e21_V_per_m2": 2.62, "asymmetry": 0.06, "isotope": "2H", "quadrupole_coupling_size_MHz": 0.181, "highest_NQR_line_MHz": 0.139}, "H3": {"Vzz_1e21_V_per_m2": 2.89, "asymmetry": 0.07, "isotope": "2H", "quadrupole_coupling_size_MHz": 0.2, "highest_NQR_line_MHz": 0.153}, "H4": {"Vzz_1e21_V_per_m2": 2.77, "asymmetry": 0.01, "isotope": "2H", "quadrupole_coupling_size_MHz": 0.192, "highest_NQR_line_MHz": 0.144}, "H5": {"Vzz_1e21_V_per_m2": 2.81, "asymmetry": 0.06, "isotope": "2H", "quadrupole_coupling_size_MHz": 0.194, "highest_NQR_line_MHz": 0.148}, "H6": {"Vzz_1e21_V_per_m2": 2.66, "asymmetry": 0.06, "isotope": "2H", "quadrupole_coupling_size_MHz": 0.184, "highest_NQR_line_MHz": 0.141}, "H7": {"Vzz_1e21_V_per_m2": 2.63, "asymmetry": 0.06, "isotope": "2H", "quadrupole_coupling_size_MHz": 0.182, "highest_NQR_line_MHz": 0.139}, "H8": {"Vzz_1e21_V_per_m2": 2.79, "asymmetry": 0.03, "isotope": "2H", "quadrupole_coupling_size_MHz": 0.193, "highest_NQR_line_MHz": 0.146}, "H9": {"Vzz_1e21_V_per_m2": 2.89, "asymmetry": 0.06, "isotope": "2H", "quadrupole_coupling_size_MHz": 0.199, "highest_NQR_line_MHz": 0.153}, "H10": {"Vzz_1e21_V_per_m2": 2.86, "asymmetry": 0.06, "isotope": "2H", "quadrupole_coupling_size_MHz": 0.198, "highest_NQR_line_MHz": 0.151}, "H11": {"Vzz_1e21_V_per_m2": 2.8, "asymmetry": 0.02, "isotope": "2H", "quadrupole_coupling_size_MHz": 0.194, "highest_NQR_line_MHz": 0.146}, "H12": {"Vzz_1e21_V_per_m2": 2.6, "asymmetry": 0.06, "isotope": "2H", "quadrupole_coupling_size_MHz": 0.179, "highest_NQR_line_MHz": 0.137}, "H13": {"Vzz_1e21_V_per_m2": 2.93, "asymmetry": 0.06, "isotope": "2H", "quadrupole_coupling_size_MHz": 0.202, "highest_NQR_line_MHz": 0.154}, "H14": {"Vzz_1e21_V_per_m2": 2.76, "asymmetry": 0.06, "isotope": "2H", "quadrupole_coupling_size_MHz": 0.191, "highest_NQR_line_MHz": 0.146}, "H15": {"Vzz_1e21_V_per_m2": 2.77, "asymmetry": 0.07, "isotope": "2H", "quadrupole_coupling_size_MHz": 0.191, "highest_NQR_line_MHz": 0.147}, "H16": {"Vzz_1e21_V_per_m2": 2.59, "asymmetry": 0.06, "isotope": "2H", "quadrupole_coupling_size_MHz": 0.179, "highest_NQR_line_MHz": 0.137}, "H17": {"Vzz_1e21_V_per_m2": 2.9, "asymmetry": 0.05, "isotope": "2H", "quadrupole_coupling_size_MHz": 0.2, "highest_NQR_line_MHz": 0.153}, "O1": {"Vzz_1e21_V_per_m2": -17.6, "asymmetry": 0.18, "isotope": "17O", "quadrupole_coupling_size_MHz": 10.9, "highest_NQR_line_MHz": 3.24}, "O2": {"Vzz_1e21_V_per_m2": -18.8, "asymmetry": 0.86, "isotope": "17O", "quadrupole_coupling_size_MHz": 11.6, "highest_NQR_line_MHz": 3.14}, "N1": {"Vzz_1e21_V_per_m2": -11.8, "asymmetry": 0.16, "Vzz_axis": "at 51° to its shortest bond (to C)", "isotope": "14N", "quadrupole_coupling_size_MHz": 5.85, "highest_NQR_line_MHz": 4.63}, "N2": {"Vzz_1e21_V_per_m2": -9.26, "asymmetry": 0.48, "Vzz_axis": "at 79° to its shortest bond (to N)", "isotope": "14N", "quadrupole_coupling_size_MHz": 4.58, "highest_NQR_line_MHz": 3.98}, "F1": {"Vzz_1e21_V_per_m2": 26.9, "asymmetry": 0.05}, "F2": {"Vzz_1e21_V_per_m2": 27.3, "asymmetry": 0.05}, "F3": {"Vzz_1e21_V_per_m2": 27.0, "asymmetry": 0.04}}}, "ground_state": {"method": "r²SCAN+rVV10", "program": "dft", "energy_above_hull_meV_per_atom": 311, "magnetic_order": "none"}, "notes_on_the_results": {"notes": ["By Löwdin's projections, N1's p orbital along the axis of Vzz holds 1.60 electrons, and the two across it 1.07 each on average; N2's p orbital along the axis of Vzz holds 1.55 electrons, and the two across it 1.12 each on average. These counts move charge from anions to cations, so they compare only between sites with like neighbours, and to about 0.03 electron. In our tests such counts followed large changes of a gradient, but not always those of about 10%.", "Where the asymmetry is near 1, Vzz's sign and axis say little.", "The remaining notes are on the crystal's structure and ground state.", "Its volume ends 8% smaller than in the measured structure from which it began. The calculation leaves out thermal and zero-point expansion."]}, "run_times": {"this_property": ["r²SCAN+rVV10 single point with electric field gradients (80 atoms, 64 k-points): 20 s on 16 vCPUs (AMD EPYC).", "r²SCAN+rVV10 single point (80 atoms, 64 k-points): 75 s on 16 vCPUs (Intel Xeon).", "Together these used 25 vCPU-minutes."]}}